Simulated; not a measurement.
{"formula": "Nb2AlC", "space_group": "P6_3/mmc", "property": "the elastic constants, and the bulk, shear and Young's moduli", "method": {"name": "small strains, starting from the crystal as relaxed in rev-vdW-DF2", "program": "VASP 6.6.1", "run_in": "rev-vdW-DF2", "as_run": ["VASP strained the relaxed crystal, in rev-vdW-DF2."], "in_general": "The cell is strained slightly along each independent direction, its atoms are relaxed, and the elastic constants are read from the stresses, in the ground state's own method and magnetic order. The moduli are Hill's means for a dense polycrystal at 0 K. They say how a perfect crystal gives at first, and nothing of when it yields or breaks. Our DFT code, VASP or ABINIT gives the forces and stresses, and our own scripts fit the constants to them. Outside our DFT code they also relax the atoms, and they correct VASP's stress for its cutoff."}, "notes": ["VASP strained the relaxed crystal, in rev-vdW-DF2."], "structure": {"cell": {"a": 3.108, "c": 13.888}, "sites": [["Nb", "4f", "1/3", "2/3", 0.5895], ["Al", "2c", "1/3", "2/3", 0.25], ["C", "2a", 0, 0, 0]], "relaxed_in": "rev-vdW-DF2", "starting_structure": "a calculated one from the Materials Project"}, "values": {"bulk_modulus_in_GPa": 180, "shear_modulus_in_GPa": 117, "Young's_modulus_in_GPa": 288}, "notes_on_the_results": {"notes": ["Elastic constants in GPa (atoms relaxed under strains of about 2%, x along a and y in the plane of a and b): C₁₁ = 319, C₁₂ = 95.6, C₁₃ = 122, C₃₃ = 298, C₄₄ = 142.", "A polycrystal, by Hill's mean: bulk modulus 180 GPa, shear modulus 117 GPa, Young's modulus 288 GPa, Poisson's ratio 0.23."]}, "run_times": {"this_calculation": ["The learned potential PET-OMat, finite-difference Hessian to precondition DFT's relaxation, 4 runs (8 atoms): 8 s each on 4 vCPUs (AMD EPYC), summing to 32 s.", "VASP, rev-vdW-DF2 relaxation in a fixed cell for the elastic constants, 4 runs (8 atoms, 2,420 k-points): from 5.7 min (2 steps) to 28 min (3 steps) on 16 vCPUs, summing to 66 min.", "Together these used 18 vCPU-hours."]}}